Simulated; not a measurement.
{"formula": "HoTl", "space_group": "Pm-3m", "property": "optical response and colour of a metal", "method": {"name": "r²SCAN", "program": "our DFT code", "known_error": "In our tests on 21 metals, its reflectance near 633 nm missed the measured one by 4 percentage points in the median, but by 19 to 28 in copper, TiN and AuAl₂, and in an earlier test by 38 in VN."}, "notes": ["The spectrum is that of independent particles, without local fields or spin–orbit coupling. The free electrons' damping isn't calculated, but taken as 0.1 eV. The transitions between bands are smeared by 0.1 eV, and their lifetimes, which would smooth peaks and dips, are left out.", "A reflectance is a flat surface's at normal incidence, and the colour is that of its mirror reflection in daylight. They and ε are means over polarisations. The film is free-standing and has that mean ε, and the sunlight is AM1.5G. The sphere is far smaller than the wavelength, and a value for a range is a mean over photon energy.", "The 4f electrons of Ho are held in the core, so every transition from or to them is missing.", "The lowest plasmon is taken as the first energy at which ε₁ rises through zero with an ε₂ under 2, or under 5 if that zero is sharp. The strongest peak of energy loss can lie far higher. Over 8 eV ε₁ often grazes zero, so the plasmon can be many eV wide, and another zero could have counted. Its energy hasn't been tested against measurement.", "The remaining notes are on the crystal's structure and ground state.", "A real form can lie above another if it is made at high pressure or temperature. DFT can also misrank two forms, as r²SCAN puts rutile above anatase, and hcp Co above bcc.", "Ho is calculated as trivalent, with its 4f electrons held in the core, so their moment and levels are left out. Its PAW file is pslibrary's, regenerated with an added f projector that was set by agreement with VASP.", "The ground state's values with spin–orbit coupling are our DFT code's without it, plus the changes that VASP finds in r²SCAN, since our DFT code can't add it with our PAW files that hold 4f electrons in the core."], "values": {"unscreened_plasma_energy_of_free_electrons_eV": 4.63, "lowest_plasmon_eV": 11.2, "interband_onset_eV": null, "reflectance_percent": {"450 nm": 65, "550 nm": 64, "633 nm": 62, "650 nm": 62}, "permittivity_at_633_nm": {"ε1": -5.4, "ε2": 26}, "interband_ε2": {"0.5 eV": 17, "0.75 eV": 34, "1 eV": 48, "1.25 eV": 39, "1.5 eV": 29, "2 eV": 25, "3 eV": 10, "5 eV": 6.9}, "plasmonic_quality_−ε1/ε2_at_633_nm": 0.21, "colour_CIELAB": {"L*": 84, "a*": -1, "b*": -1, "C*": 2}, "sunlight_absorbed_by_an_opaque_piece_percent": 37, "daylight_through_a_10_nm_film_percent": 18, "absorption_of_a_small_sphere_in_water_um2_per_um3": {"400 to 700 nm": 15, "700 to 1350 nm": 4.2}, "mean_interband_ε2_from_800_to_2500_nm": 36}, "structure": {"cell": {"a": 3.75}, "sites": [["Ho", "1a", 0, 0, 0], ["Tl", "1b", 0.5, 0.5, 0.5]], "relaxed_in": "r²SCAN", "starting_structure": "a measured one from the Crystallography Open Database"}, "ground_state": {"method": "r²SCAN", "program": "our DFT code", "energy_above_hull_meV_per_atom": 18, "magnetic_order_without_4f_moments": "none"}, "notes_on_the_results": {"notes": ["The mean ε₁ first rises through zero at 0.65 eV, but with an ε₂ of 37 that is too damped to count as a plasmon. The lowest zero that is sharp, or has little loss, is the plasmon at 11.20 eV.", "Up to 8 eV, the mean ε₂ of the transitions between bands has local peaks of 48 at 1.0 eV and 8.8 at 5.2 eV. It is already over 1 at 0.3 eV, the lowest energy that is looked at, so no onset is given. A clear window, in which it stays under 1 just above the plasmon, is looked for only where the plasmon lies under 5 eV.", "Between 0.5 and 5 eV, a small sphere of it in water absorbs with its most prominent peak at 4.62 eV, where its cross-section for each volume is 85 μm² per μm³ and ε is −1.5 + 5.0i. The sphere's plasmon needs ε₁ near −3.5 and a small ε₂.", "The remaining notes are on the crystal's structure and ground state.", "The crystal lies 18 meV per atom above another structure of this formula, one built by analogy with a form of HoGa, in space group Cmcm."]}, "run_times": {"this_property": ["Our DFT code, r²SCAN single point with independent-particle optics (2 atoms, 1,024 k-points, 21 empty bands): 24 s on 4 vCPUs (AMD EPYC)."]}}